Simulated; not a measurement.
{"formula": "Sr3Ga3Si", "space_group": "C2/m", "property": "electric field gradients and quadrupole couplings", "method": {"name": "r²SCAN", "program": "dft", "known_error": "In our tests on 74 crystals, 83 quadrupole couplings of various elements lay typically 10% from the measured ones, and within 25% four times in five, though small ones can be far off."}, "notes": ["The gradients are for atoms at rest. Vzz is the tensor's principal value of largest size. A coupling is the size of eQVzz/h, for the isotope's tabulated quadrupole moment Q (Stone, IAEA, INDC(NDS)-0833, 2021). A site's number counts its element's sites in the structure's order."], "caution": "Some of these results are doubtful; see the notes after them.", "values": {"sites": {"Sr1": {"Vzz_1e21_V_per_m2": 3.2, "asymmetry": 0.66, "isotope": "87Sr", "quadrupole_coupling_size_MHz": 23.6, "highest_NQR_line_MHz": 3.79}, "Sr2": {"Vzz_1e21_V_per_m2": 2.91, "asymmetry": 0.16, "isotope": "87Sr", "quadrupole_coupling_size_MHz": 21.5, "highest_NQR_line_MHz": 3.58}, "Sr3": {"Vzz_1e21_V_per_m2": -1.5, "asymmetry": 0.36, "isotope": "87Sr", "quadrupole_coupling_size_MHz": 11.1, "highest_NQR_line_MHz": 1.82}, "Ga1": {"Vzz_1e21_V_per_m2": -2.53, "asymmetry": 0.31, "Vzz_axis": "at 57° to its shortest bond (to Si)", "isotope": "69Ga", "quadrupole_coupling_size_MHz": 10.5, "highest_NQR_line_MHz": 5.31}, "Ga2": {"Vzz_1e21_V_per_m2": 4.67, "asymmetry": 0.72, "Vzz_axis": "along b", "isotope": "69Ga", "quadrupole_coupling_size_MHz": 19.3, "highest_NQR_line_MHz": 10.5}, "Ga3": {"Vzz_1e21_V_per_m2": -4.57, "asymmetry": 0.12, "Vzz_axis": "at 85° to its shortest bond (to Si)", "isotope": "69Ga", "quadrupole_coupling_size_MHz": 18.9, "highest_NQR_line_MHz": 9.47}, "Si": {"Vzz_1e21_V_per_m2": 1.34, "asymmetry": 0.48}}}, "structure": {"cell": {"a": 12.151, "b": 4.339, "c": 15.331, "beta": 109.35}, "sites": [["Sr", "4i", 0.0159, 0, 0.3899], ["Sr", "4i", 0.1103, 0, 0.9225], ["Sr", "4i", 0.2401, 0, 0.2345], ["Ga", "4i", 0.3239, 0, 0.4592], ["Ga", "4i", 0.4014, 0, 0.9215], ["Ga", "4i", 0.4685, 0, 0.7661], ["Si", "4i", 0.2846, 0, 0.6164]], "relaxed_in": "r²SCAN", "starting_structure": "a calculated one from the Alexandria database"}, "ground_state": {"method": "r²SCAN", "program": "dft", "energy_above_hull_meV_per_atom": 104, "magnetic_order": "none"}, "notes_on_the_results": {"notes": ["By Löwdin's projections, Ga1's p orbital along the axis of Vzz holds 0.74 electrons, and the two across it 0.67 each on average; Ga2's p orbital along the axis of Vzz holds 0.74 electrons, and the two across it 0.79 each on average; Ga3's p orbital along the axis of Vzz holds 0.82 electrons, and the two across it 0.73 each on average. These counts move charge from anions to cations, so they compare only between sites with like neighbours, and to about 0.03 electron. In our tests an imbalance of under 0.2 electron followed the gradient poorly.", "At Sr1, Sr2, Sr3 and Si, a coarser mesh of k-points may change the gradient by up to a quarter, or by 0.04 × 10²¹ V/m² where it is small."]}, "run_times": {"this_property": ["r²SCAN single point with electric field gradients, 2 runs (14 atoms): 16 s (240 k-points) and 26 s (540 k-points) on 16 vCPUs.", "r²SCAN single point (14 atoms, 240 k-points): 21 s on 16 vCPUs (AMD EPYC).", "Together these used 17 vCPU-minutes."]}}